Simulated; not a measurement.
{"capacitor": "A film of polar (Pca2₁) HfO₂ (001), 8 cation planes thick, at the polar bulk's lattice, between Ti-ended TiN(111) electrodes, with 1 O added for each outermost cation at the top face", "model": "It's a periodic stack at 0 K, which starts as one domain with abrupt, coherent interfaces, though the search may move their outermost anions. One slab of the electrode joins the film's top to the next image's bottom, which shorts the capacitor. The cell's area is 78.5 Å², each plane has 6 of the film's cations, and the electrodes are strained onto it. Unless a change is named, the film starts stoichiometric, with each face ending in half of a plane of O, one for each outermost cation. Polarisation is counted from the cubic fluorite's, with every O kept between its two planes of cations.", "method": "Plane-wave PAW DFT in VASP 6.6.1 at 520 eV, with 2 irreducible k-points, Gaussian smearing of 0.15 eV and no spin. For each face the learned potential PET-MAD proposed structures, from a basin-hopping search of the registry and the outermost atoms' places, at one orientation of the electrode. Where it found several low ones, they were ranked by three DFT steps each, in a film of 6 cation planes whose middle was held as in the bulk. The whole stack's atoms and its third cell vector were then relaxed in r²SCAN+rVV10, with PET-MAD proposing the steps. Every other method is a single point on that structure. A barrier is the distance from the Fermi level to the film's band edge, extrapolated to its outermost cations along the straight line of the electrostatic potential at its middle's atoms, whose slope is the field. In a polar (001) fluorite that line is fitted with a tail from each face, which falls to 31% a plane, so its field is the one that the middle would have without the faces' distortions. r²SCAN+rVV10's edges are those of a crystal that repeats the film's middle, on a Γ-centred mesh and without spin–orbit coupling. Each other method's edges are those, moved by its difference from r²SCAN+rVV10 in the bulk. r²SCAN+rVV10, PBEsol, LDA and RPBE, whose gaps are too small, are each self-consistent in the whole stack, as is TASK, whose gap is wider. The values with HSE06's edges keep r²SCAN+rVV10's potential and Fermi level in the stack. The polarisation is the Berry phase of the crystal that repeats the middle, and the displacement field adds the electrons' response to the film's field, by PBEsol's optical permittivity. A layer's offset is null where it lacks a fifth or more of the bulk's anions. A contact is a pair within 1.2 times the sum of its covalent radii, and isn't a bond where anions lie between two metals.", "known_errors": "These ideal interfaces miss our marks against measured ones, which are rough, oxidised and full of defects. Our 52 barriers with HSE06's edges are a mean of 0.6 eV (28%) off, counting three that we couldn't calculate as wholly wrong, and their changes between electrodes 0.47 eV (94%), with 71% of signs right. In GaN the Fermi level always came out too near the valence band, by up to 1.2 eV. In our own tests, HSE06 in the whole stack differed from its edges alone by a mean of 0.15 eV, and by up to 0.7 (25%). An electrode twice as thick moved two stacks' barriers by up to 0.07 eV (3%), and Quantum ESPRESSO matched VASP's PBEsol barriers to a mean of 0.01 eV (under 1%). The barriers' changes on switching also miss our mark. Eight are a mean of 0.7 eV (130%) from measured ones, which is worse than guessing no change. SrRuO₃'s screening length on BaTiO₃ is 2.1 and 3.4 times two measured ones. An electrode twice as thick moved two stacks' changes by 0.05 eV (14 and 10%). The four built-in voltages that we checked against measurements were a mean of 1.3 V (about 190%) off, and two had the wrong sign. These energies have no measured values to be checked against. Faces of nearly the same energy can have very different barriers, and the search can miss a lower one. Between HfO₂, Hf₀.₅Zr₀.₅O₂ and ZrO₂ on one electrode, beyond the usual shift between those films, 30% of the barriers differed by over 0.25 eV (14% of their mean), and the worst by 2.5 eV, which can reverse the change on switching. So such a difference may come from the face that was found, and not from the film or electrode.", "numerical_checks": {"polarised_upwards": "The relaxation took 10 DFT points, and left a largest force of 0.024 eV/Å. With the faces' tails fitted, r²SCAN+rVV10's voltage across the film, as the top's barrier less the bottom's, is -0.29 V, where a plain line gives -0.39. A single point with spin ended with moments of up to 0.27 µB, on Ti, and an energy 0.057 eV a cell lower. A finer k-mesh moves PBEsol's barriers by up to 0.010 eV (0.2% of its gap), and the voltage across the film from -0.185 to -0.199 V (by 7%). Spin moves r²SCAN+rVV10's barriers by up to 0.031 eV (0.6% of its gap), and the voltage across the film from -0.290 to -0.262 V (by 10%).", "polarised_downwards": "The relaxation took 6 DFT points, and left a largest force of 0.022 eV/Å. With the faces' tails fitted, r²SCAN+rVV10's voltage across the film, as the top's barrier less the bottom's, is 0.24 V, where a plain line gives 0.39. A single point with spin, repeated with a tighter tolerance as it hadn't settled, kept some moments, but changed the energy by under 0.005 eV a cell, which is too little to tell whether the stack is magnetic. A finer k-mesh moves PBEsol's barriers by up to 0.002 eV (0.0% of its gap), and the voltage across the film from 0.235 to 0.236 V (by 1%)."}, "the_film's_bulk": {"lattice": "stress-free", "atoms_in_its_cell": 12, "that_cell's_r²SCAN+rVV10_edges_A": [5.221, 5.012, 5.035], "angles_deg": [90.0, 90.0, 90.0], "gaps_eV": {"r²SCAN+rVV10": 4.95, "PBEsol": 4.36, "LDA": 4.28, "RPBE": 4.54, "TASK": 5.82, "HSE06": 6.12}, "the_polar_phase's_r²SCAN+rVV10_polarisation_across_the_film_uC_per_cm2": 54.8, "its_PBEsol_optical_permittivity": 5.0}, "the_electrodes": {"crystal": "rock-salt TiN", "face": "Ti-ended TiN(111)", "r²SCAN+rVV10_bulk_a_b_c_A": [4.222, 4.222, 4.222], "principal_strains_to_fit_the_film_percent": [1.0, 0.7], "atomic_planes": 7, "atoms_in_its_first_plane": {"Ti": 10}}, "on_switching": {"about": "Each polarity has its own lowest interfaces, so these include any change in their bonding or registry, which a real electrode may not follow. The effective screening length is ε₀ times the barrier's change over the displacement field's, and is negative where that bonding outweighs the imperfect screening.", "the_bottom_electrode": {"electron_barrier_with_the_polarisation_pointing_away_less_towards_it_eV": {"r²SCAN+rVV10": -0.19, "PBEsol": -0.19, "LDA": -0.2, "RPBE": -0.2, "TASK": -0.23, "the_methods_agree_in_sign": "yes", "PBEsol_on_a_finer_k-mesh": -0.18, "r²SCAN+rVV10_with_spin": -0.23}, "r²SCAN+rVV10_effective_screening_length_A": -0.017}, "the_top_electrode": {"electron_barrier_with_the_polarisation_pointing_away_less_towards_it_eV": {"r²SCAN+rVV10": 0.72, "PBEsol": 0.61, "LDA": 0.59, "RPBE": 0.63, "TASK": 0.89, "the_methods_agree_in_sign": "yes", "PBEsol_on_a_finer_k-mesh": 0.62, "r²SCAN+rVV10_with_spin": 0.73}, "r²SCAN+rVV10_effective_screening_length_A": 0.062}, "built-in_voltage_as_the_top's_electron_barrier_less_the_bottom's_interpolated_to_no_displacement_field_V": {"r²SCAN+rVV10": -0.03, "PBEsol": 0.03, "LDA": 0.02, "RPBE": 0.0, "TASK": -0.03, "the_methods_agree_in_sign": "too close to tell"}, "mean_of_the_two_electron_barriers_upwards_less_downwards_eV": {"r²SCAN+rVV10": -0.46, "PBEsol": -0.4, "LDA": -0.39, "RPBE": -0.41, "TASK": -0.56, "the_methods_agree_in_sign": "yes"}, "energy_polarised_upwards_less_downwards_J_per_m2": {"r²SCAN+rVV10": -0.36, "PBEsol": -0.44, "LDA": -0.49, "RPBE": -0.39, "the_methods_agree_in_sign": "yes", "PBEsol_on_a_finer_k-mesh": -0.44, "r²SCAN+rVV10_with_spin": -0.38}, "r²SCAN+rVV10_voltage_on_the_top_electrode_that_would_make_both_equally_stable_to_first_order_V": 0.35}, "what_the_change_does": {"about": "These are against the same capacitor with no change. The changed face was searched afresh, so they include any change in its reconstruction or registry, which can outweigh a small change's own effect. The O comes from O₂ at 0 K, with no zero-point energy or correction of the molecule's binding.", "without_the_change": "It stays polar, with 101% of the bulk's polarisation across its middle.", "polarised_upwards": {"outcome": "It stays polar, with 95% of the bulk's polarisation across its middle.", "shift_of_the_top's_electron_barrier_eV": {"r²SCAN+rVV10": -0.45, "PBEsol": -0.36, "LDA": -0.34, "RPBE": -0.38, "TASK": -0.52, "the_methods_agree_in_sign": "yes"}, "energy_of_the_change_eV_for_each_atom_added": {"r²SCAN+rVV10": -5.57, "PBEsol": -5.16, "LDA": -5.69, "RPBE": -4.55, "the_methods_agree_in_sign": "yes", "PBEsol_on_a_finer_k-mesh": -5.16, "r²SCAN+rVV10_with_spin": -5.57}}, "polarised_downwards": {"outcome": "It stays polar, with 95% of the bulk's polarisation across its middle.", "shift_of_the_top's_electron_barrier_eV": {"r²SCAN+rVV10": 0.4, "PBEsol": 0.38, "LDA": 0.39, "RPBE": 0.38, "TASK": 0.48, "the_methods_agree_in_sign": "yes"}, "energy_of_the_change_eV_for_each_atom_added": {"r²SCAN+rVV10": -5.27, "PBEsol": -4.81, "LDA": -5.29, "RPBE": -4.23, "the_methods_agree_in_sign": "yes", "PBEsol_on_a_finer_k-mesh": -4.8, "r²SCAN+rVV10_with_spin": -5.26}}}, "polarised_upwards": {"outcome": "It stays polar, with 95% of the bulk's polarisation across its middle.", "between_the_outermost_cation_planes_A": 17.54, "barriers_at_the_bottom_and_top_eV": {"HSE06's edges on r²SCAN+rVV10's line-up": {"for_electrons": [1.53, 1.24], "for_holes": [4.6, 4.89]}, "r²SCAN+rVV10": {"for_electrons": [1.11, 0.82], "for_holes": [3.85, 4.14]}, "PBEsol": {"for_electrons": [0.93, 0.74], "for_holes": [3.45, 3.64]}, "LDA": {"for_electrons": [0.87, 0.7], "for_holes": [3.42, 3.6]}, "RPBE": {"for_electrons": [1.02, 0.81], "for_holes": [3.54, 3.75]}, "TASK": {"for_electrons": [1.48, 1.12], "for_holes": [4.35, 4.72]}, "PBEsol_on_a_finer_k-mesh": {"for_electrons": [0.93, 0.73], "for_holes": [3.45, 3.65]}, "r²SCAN+rVV10_with_spin": {"for_electrons": [1.08, 0.81], "for_holes": [3.88, 4.15]}}, "upward_field_in_the_film_MV_per_cm": {"r²SCAN+rVV10": -1.7, "PBEsol": -1.1, "LDA": -1.0, "RPBE": -1.2, "TASK": -2.1}, "r²SCAN+rVV10_in_the_middle": {"upward_polarisation_of_its_structure_at_no_field_uC_per_cm2": 52.3, "upward_displacement_field_uC_per_cm2": 51.6, "strain_across_the_film_percent": -0.1}, "r²SCAN+rVV10_cation_planes_from_the_bottom": {"height_A": [0.0, 2.48, 5.01, 7.52, 10.04, 12.55, 15.09, 17.54], "cations'_offset_above_their_layer's_anions_A": [null, 0.26, 0.27, 0.28, 0.28, 0.28, 0.28, 0.15], "that_offset_in_the_bulk_A": [0.29, 0.29, 0.29, 0.29, 0.29, 0.29, 0.29, 0.29], "states_at_the_Fermi_level_per_eV_and_cation": [0.24, 0.011, 0.0013, 0.00012, 8.2e-05, 0.00085, 0.0091, 0.067], "cations'_mean_Bader_charge_e": [2.16, 2.65, 2.65, 2.66, 2.66, 2.65, 2.64, 2.57]}, "r²SCAN+rVV10_interfaces": {"bottom": {"outermost_cations_to_the_electrode's_first_plane_A": 2.77, "that_plane's_buckling_A": 0.17, "outermost_non-metals'_heights_beyond_those_cations_A": {"O": [1.36, 1.4, 1.48, 1.51, 1.66, 1.67]}, "contacts_from_the_film_to_the_electrode": [{"pair": "O–Ti", "per_nm2": 22.9, "shortest_and_mean_A": [2.07, 2.16]}, {"pair": "Hf–Ti", "per_nm2": 28.0, "shortest_and_mean_A": [2.92, 3.45]}], "Bader_charge_of_the_electrode's_nearer_half_e_per_nm2": 6.29, "outermost_non-metals'_mean_Bader_charges_e": {"O": -1.4}, "search": "PET-MAD relaxed 192 structures, and DFT tried 4. In J/m² over the chosen one they had 0.00, 0.01, 0.04, 0.10 in r²SCAN+rVV10, roughly, and 0.00, 0.03, 0.03, 0.12 on PET-MAD."}, "top": {"outermost_cations_to_the_electrode's_first_plane_A": 2.77, "that_plane's_buckling_A": 0.26, "outermost_non-metals'_heights_beyond_those_cations_A": {"O": [0.68, 0.73, 0.75, 0.78, 1.09, 1.16, 1.22, 1.34, 1.42, 1.58, 1.6, 1.61]}, "contacts_from_the_film_to_the_electrode": [{"pair": "O–Ti", "per_nm2": 30.6, "shortest_and_mean_A": [1.95, 2.14]}, {"pair": "Hf–Ti", "per_nm2": 26.7, "shortest_and_mean_A": [2.87, 3.42]}], "Bader_charge_of_the_electrode's_nearer_half_e_per_nm2": 8.96, "outermost_non-metals'_mean_Bader_charges_e": {"O": -1.32}, "search": "PET-MAD relaxed 192 structures, and DFT tried 4. In J/m² over the chosen one they had 0.12, 0.04, 0.00, 0.13 in r²SCAN+rVV10, roughly, and -0.15, -0.03, 0.00, 0.21 on PET-MAD."}}, "r²SCAN+rVV10_structure": {"formula": "O102Hf48Ti40N30", "cell_A": [[5.221, 0.0, 0.0], [0.0, 15.035, 0.0], [-2.254, 4.402, 30.209]], "only_these_atoms_are_printed": "those from 0.7 Å inside the outermost cations' planes to 3.7 Å outside", "atoms_x_y_z_A": "Ti 0.83 5.68 -2.86; Ti 3.44 7.20 -2.84; Ti 3.34 4.19 -2.83; Ti 0.67 2.70 -2.77; Ti 0.82 14.77 -2.76; Ti 3.43 13.19 -2.75; Ti 3.33 1.17 -2.74; Ti 0.73 8.69 -2.73; Ti 3.42 10.20 -2.70; Ti 0.79 11.71 -2.69; O 4.33 5.66 -1.67; O 1.72 7.11 -1.66; O 1.63 1.31 -1.51; O 4.08 2.77 -1.48; O 1.48 4.17 -1.40; O 4.09 8.61 -1.36; Hf 2.47 2.66 -0.07; Hf 5.13 10.11 -0.02; Hf 2.54 12.67 -0.02; Hf 5.15 0.10 -0.01; Hf 2.59 7.75 0.05; Hf 5.20 5.09 0.07; Hf 5.13 12.43 17.39; Hf 2.48 0.37 17.41; Hf 0.11 7.65 17.47; Hf 2.73 10.10 17.58; Hf 2.82 5.10 17.61; Hf 0.17 2.83 17.77; O 3.81 1.63 18.22; O 3.78 6.76 18.27; O 1.28 11.25 18.29; O 1.29 6.29 18.32; O 4.49 4.42 18.63; O 3.81 11.48 18.70; O 1.14 1.22 18.76; O 5.13 9.05 18.88; O 1.82 3.79 18.96; O 2.63 8.83 19.12; O 0.25 13.39 19.14; O 2.88 14.43 19.15; Ti 1.08 5.47 20.18; Ti 3.66 7.11 20.23; Ti 3.81 1.11 20.25; Ti 3.80 13.09 20.31; Ti 1.13 11.71 20.32; Ti 3.84 10.08 20.32; Ti 1.18 14.69 20.33; Ti 3.70 3.99 20.36; Ti 1.11 8.64 20.38; Ti 1.17 2.54 20.44"}}, "polarised_downwards": {"outcome": "It stays polar, with 95% of the bulk's polarisation across its middle.", "between_the_outermost_cation_planes_A": 17.54, "barriers_at_the_bottom_and_top_eV": {"HSE06's edges on r²SCAN+rVV10's line-up": {"for_electrons": [1.73, 1.97], "for_holes": [4.4, 4.16]}, "r²SCAN+rVV10": {"for_electrons": [1.3, 1.54], "for_holes": [3.65, 3.41]}, "PBEsol": {"for_electrons": [1.11, 1.35], "for_holes": [3.26, 3.03]}, "LDA": {"for_electrons": [1.07, 1.29], "for_holes": [3.22, 3.0]}, "RPBE": {"for_electrons": [1.22, 1.44], "for_holes": [3.33, 3.11]}, "TASK": {"for_electrons": [1.71, 2.0], "for_holes": [4.12, 3.82]}, "PBEsol_on_a_finer_k-mesh": {"for_electrons": [1.11, 1.35], "for_holes": [3.26, 3.03]}}, "upward_field_in_the_film_MV_per_cm": {"r²SCAN+rVV10": 1.4, "PBEsol": 1.3, "LDA": 1.3, "RPBE": 1.3, "TASK": 1.7}, "r²SCAN+rVV10_in_the_middle": {"upward_polarisation_of_its_structure_at_no_field_uC_per_cm2": -52.0, "upward_displacement_field_uC_per_cm2": -51.4, "strain_across_the_film_percent": -0.1}, "r²SCAN+rVV10_cation_planes_from_the_bottom": {"height_A": [0.0, 2.45, 4.98, 7.49, 10.01, 12.53, 15.06, 17.54], "cations'_offset_above_their_layer's_anions_A": [null, -0.28, -0.28, -0.28, -0.28, -0.27, -0.26, -0.3], "that_offset_in_the_bulk_A": [-0.29, -0.29, -0.29, -0.29, -0.29, -0.29, -0.29, -0.29], "states_at_the_Fermi_level_per_eV_and_cation": [0.32, 0.018, 0.0015, 0.00012, 2.1e-05, 0.00012, 0.0013, 0.023], "cations'_mean_Bader_charge_e": [1.91, 2.64, 2.65, 2.66, 2.66, 2.66, 2.65, 2.62]}, "r²SCAN+rVV10_interfaces": {"bottom": {"outermost_cations_to_the_electrode's_first_plane_A": 2.6, "that_plane's_buckling_A": 0.27, "outermost_non-metals'_heights_beyond_those_cations_A": {"O": [0.44, 0.6, 0.61, 0.95, 1.12, 1.4]}, "contacts_from_the_film_to_the_electrode": [{"pair": "O–Ti", "per_nm2": 12.7, "shortest_and_mean_A": [1.98, 2.11]}, {"pair": "Hf–Ti", "per_nm2": 28.0, "shortest_and_mean_A": [2.85, 3.3]}], "Bader_charge_of_the_electrode's_nearer_half_e_per_nm2": 3.87, "outermost_non-metals'_mean_Bader_charges_e": {"O": -1.34}, "search": "PET-MAD relaxed 192 structures, and DFT tried 4. In J/m² over the chosen one they had 0.10, 0.14, 0.13, 0.00 in r²SCAN+rVV10, roughly, and -0.28, -0.27, -0.26, 0.00 on PET-MAD."}, "top": {"outermost_cations_to_the_electrode's_first_plane_A": 2.84, "that_plane's_buckling_A": 0.39, "outermost_non-metals'_heights_beyond_those_cations_A": {"O": [1.16, 1.16, 1.48, 1.49, 1.6, 1.62, 1.66, 1.66, 1.78, 1.81, 1.81, 1.81]}, "contacts_from_the_film_to_the_electrode": [{"pair": "O–Ti", "per_nm2": 43.3, "shortest_and_mean_A": [1.94, 2.12]}, {"pair": "Hf–Ti", "per_nm2": 25.5, "shortest_and_mean_A": [3.01, 3.47]}], "Bader_charge_of_the_electrode's_nearer_half_e_per_nm2": 12.12, "outermost_non-metals'_mean_Bader_charges_e": {"O": -1.31}, "search": "PET-MAD relaxed 192 structures, and DFT tried 2. In J/m² over the chosen one they had 0.00, 0.02 in r²SCAN+rVV10, roughly, and 0.00, 0.03 on PET-MAD."}}, "r²SCAN+rVV10_structure": {"formula": "O102Hf48Ti40N30", "cell_A": [[5.221, 0.0, 0.0], [0.0, 15.035, 0.0], [1.998, 6.661, 30.2]], "only_these_atoms_are_printed": "those from 0.7 Å inside the outermost cations' planes to 3.7 Å outside", "atoms_x_y_z_A": "N 3.07 12.41 -3.70; Ti 3.88 7.84 -2.68; Ti 1.31 6.38 -2.68; Ti 1.27 0.38 -2.65; Ti 3.92 4.89 -2.64; Ti 3.88 10.90 -2.64; Ti 3.87 1.88 -2.60; Ti 1.32 12.36 -2.60; Ti 1.33 3.37 -2.57; Ti 3.97 13.93 -2.56; Ti 1.25 9.31 -2.42; O 2.35 11.02 -1.40; O 1.15 13.93 -1.12; O 3.79 3.73 -0.95; O 1.20 3.74 -0.61; O 3.73 13.64 -0.60; O 1.06 9.06 -0.44; Hf 5.22 7.39 -0.17; Hf 2.49 5.20 -0.14; Hf 2.57 0.18 -0.12; Hf 5.09 2.41 -0.03; Hf 2.80 9.81 0.22; Hf 0.15 12.78 0.24; O 1.81 4.08 16.85; Hf 0.21 10.12 17.48; Hf 2.82 2.41 17.49; Hf 0.10 0.07 17.56; Hf 2.71 12.47 17.56; Hf 2.78 7.46 17.59; Hf 0.16 5.07 17.59; O 1.81 10.81 18.70; O 4.43 1.73 18.70; O 1.51 0.70 19.02; O 4.12 11.84 19.03; O 4.93 6.78 19.14; O 2.33 5.76 19.16; O 1.59 13.17 19.20; O 4.20 14.41 19.20; O 4.91 9.62 19.33; O 2.44 8.41 19.35; O 2.31 2.91 19.35; O 5.06 4.13 19.35; Ti 3.17 10.23 20.13; Ti 0.56 2.31 20.14; Ti 3.32 0.91 20.28; Ti 0.70 11.64 20.28; Ti 0.70 14.51 20.45; Ti 3.31 13.08 20.45; Ti 0.67 8.42 20.50; Ti 3.28 4.12 20.51; Ti 0.70 5.57 20.52; Ti 3.33 6.98 20.52"}}, "run_times": ["r²SCAN+rVV10 relaxation of the film's bulk crystal in VASP (12 atoms): 678 s on 32 vCPUs (AMD EPYC).", "r²SCAN+rVV10, PBEsol, LDA, RPBE, TASK band edges of the film's bulk crystal in VASP (12 atoms): 100 s on 32 vCPUs (AMD EPYC).", "HSE06 band edges of the film's bulk crystal in VASP (12 atoms): 1,671 s on 32 vCPUs (AMD EPYC).", "r²SCAN+rVV10 Berry phases and PBEsol optical permittivity of the film's bulk crystal in VASP (12 atoms): 1,045 s on 32 vCPUs (AMD EPYC).", "r²SCAN+rVV10 relaxation of an electrode's bulk crystal in VASP (8 atoms): 752 s on 16 vCPUs (AMD EPYC).", "r²SCAN+rVV10 relaxation and single points of a molecule in VASP (2 atoms): 313 s on 16 vCPUs (AMD EPYC).", "search for an interface's structure with the learned potential PET-MAD, 4 runs (142 to 148 atoms): 451 to 912 s each on 32 vCPUs (AMD EPYC, Intel Xeon).", "first relaxation of a capacitor with the learned potential PET-MAD, 16 runs (178 to 220 atoms): 17 to 29 s each on 8 vCPUs (AMD EPYC).", "r²SCAN+rVV10 relaxation of a capacitor in VASP, with steps from PET-MAD, 18 runs (178 to 220 atoms): 2,510 to 14,922 s each on 32 vCPUs (AMD EPYC, Intel Xeon).", "r²SCAN+rVV10 single point of a capacitor in VASP, with Bader charges by critic2, 3 runs (214 to 220 atoms): 3,024 to 6,541 s each on 32 vCPUs (AMD EPYC, Intel Xeon).", "PBEsol, LDA, RPBE single points of a capacitor in VASP, 3 runs (214 to 220 atoms): 4,013 to 8,331 s each on 32 vCPUs (AMD EPYC, Intel Xeon).", "PBEsol single point of a capacitor in VASP, 3 runs (214 to 220 atoms): 2,608 to 4,845 s each on 32 vCPUs (Intel Xeon).", "r²SCAN+rVV10 single point of a capacitor with spin in VASP, 3 runs (214 to 220 atoms): 7,055 to 8,528 s each on 32 vCPUs (AMD EPYC).", "TASK single point of a capacitor in VASP, 3 runs (214 to 220 atoms): 2,187 to 3,537 s each on 32 vCPUs (AMD EPYC, Intel Xeon).", "r²SCAN+rVV10 band edges and Berry phase of a crystal that repeats the film's middle in VASP, 3 runs (12 atoms): 61 to 79 s each on 32 vCPUs (AMD EPYC).", "tighter r²SCAN+rVV10 single point of a capacitor with spin in VASP (220 atoms): 5,884 s on 32 vCPUs (AMD EPYC)."]}